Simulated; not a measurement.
{"formula": "TiPO4", "space_group": "Cmcm", "property": "Raman spectrum", "method": {"name": "harmonic modes at Γ, from force constants by displacements in r²SCAN+U, and Raman tensors by perturbation theory in PBEsol, with Placzek's formula for a powder's areas at 532 nm and 300 K, off resonance", "program": "The DFT code, with our own scripts for the modes, their symmetries and their areas", "known_error": "In our tests on 11 magnets with a gap, ten of them with a U, half of 62 measured Raman lines were met within 1.2%, and nine in ten within 3.8%."}, "notes": ["Strongest means of largest area. Widths aren't calculated, and a narrow line may stand taller.", "At third order the DFT code takes a magnet only in a GGA without a U, whose gap is usually far too narrow, and the response may then be several times too large.", "Only a few kinds of bond are examined in naming a mode's motion, so it may also stretch others.", "The magnetic order has less symmetry than the atoms, and the modes are averaged over its domains, so any splitting that it causes is left out.", "Scattering by magnons is left out.", "The remaining notes are on the crystal's structure and ground state.", "r²SCAN+U can choose the wrong magnetic order, or give one to a crystal that really has none.", "A U can give moments to a compound with one d electron that really has none, as it does the metal SrVO₃, and VO₂, whose ions really pair."], "caution": "Some of these results are doubtful; see the notes after them.", "values": {"lines_allowed_by_symmetry": 15, "strongest_line_cm-1": null, "strongest_line_percent_of_area": null, "strongest_line_efficiency_1e-9_per_cm_per_sr": null, "total_efficiency_1e-9_per_cm_per_sr": null, "lines": [{"frequency_cm-1": 171, "symmetry": "B3g", "area_percent_of_strongest": null, "kinetic_energy_and_motion": "O 69%, P 31%; shifts PO₄ groups"}, {"frequency_cm-1": 222, "symmetry": "B1g", "area_percent_of_strongest": null, "kinetic_energy_and_motion": "O 100%; turns PO₄ groups"}, {"frequency_cm-1": 267, "symmetry": "B1g", "area_percent_of_strongest": null, "kinetic_energy_and_motion": "O 68%, P 32%; shifts PO₄ groups"}, {"frequency_cm-1": 293, "symmetry": "Ag", "area_percent_of_strongest": null, "kinetic_energy_and_motion": "O 72%, P 28%; shifts PO₄ groups"}, {"frequency_cm-1": 334, "symmetry": "B2g", "area_percent_of_strongest": null, "kinetic_energy_and_motion": "O 100%; turns PO₄ groups"}, {"frequency_cm-1": 423, "symmetry": "B3g", "area_percent_of_strongest": null, "kinetic_energy_and_motion": "O 90%; turns PO₄ groups"}, {"frequency_cm-1": 448, "symmetry": "Ag", "area_percent_of_strongest": null, "kinetic_energy_and_motion": "O 100%; bends PO₄ groups"}, {"frequency_cm-1": 479, "symmetry": "B2g", "area_percent_of_strongest": null, "kinetic_energy_and_motion": "O 100%; bends PO₄ groups"}, {"frequency_cm-1": 536, "symmetry": "Ag", "area_percent_of_strongest": null, "kinetic_energy_and_motion": "O 68%, P 32%; bends PO₄ groups"}, {"frequency_cm-1": 554, "symmetry": "B1g", "area_percent_of_strongest": null, "kinetic_energy_and_motion": "O 71%, P 29%; bends PO₄ groups"}, {"frequency_cm-1": 661, "symmetry": "B3g", "area_percent_of_strongest": null, "kinetic_energy_and_motion": "O 82%, P 18%; bends PO₄ groups"}, {"frequency_cm-1": 950, "symmetry": "B1g", "area_percent_of_strongest": null, "kinetic_energy_and_motion": "O 62%, P 38%; stretches P–O antisymmetrically"}, {"frequency_cm-1": 955, "symmetry": "Ag", "area_percent_of_strongest": null, "kinetic_energy_and_motion": "O 79%, P 21%; stretches P–O"}, {"frequency_cm-1": 1045, "symmetry": "Ag", "area_percent_of_strongest": null, "kinetic_energy_and_motion": "O 82%, P 18%; stretches P–O"}, {"frequency_cm-1": 1136, "symmetry": "B3g", "area_percent_of_strongest": null, "kinetic_energy_and_motion": "O 59%, P 41%; stretches P–O antisymmetrically"}], "optical_modes_by_where_symmetry_allows_them": {"Raman": "5Ag + 4B1g + 2B2g + 4B3g", "infrared": "5B1u + 6B2u + 4B3u", "neither Raman nor infrared": "3Au"}, "mean_electronic_permittivity_in_PBEsol": null}, "structure": {"cell": {"a": 5.305, "b": 7.932, "c": 6.434}, "sites": [["Ti", "4a", 0, 0, 0], ["P", "4c", 0, 0.3496, 0.25], ["O", "8f", 0, 0.2423, 0.0541], ["O", "8g", 0.2411, 0.4617, 0.25]], "relaxed_in": "r²SCAN+U (U = 1.4 eV on Ti)", "starting_structure": "a measured one from the Crystallography Open Database"}, "measured": ["The measured highest Raman-active phonon that isn't an LO mode is 1138 cm⁻¹, the highest of the Raman-active modes, at room temperature, by Raman scattering, on a single crystal (Wulferding et al., arXiv:1311.6538, 2013).", "A measured frequency includes anharmonicity, which a harmonic one leaves out, and a mode that the measurement doesn't see can lie higher."], "ground_state": {"method": "r²SCAN+U", "program": "dft", "energy_above_hull_meV_per_atom": 0, "magnetic_order": "antiferromagnetic"}, "notes_on_the_results": {"notes": ["Those differ slightly, which adds to the error of any difference between the runs, and can by itself fail a check.", "The program's own bound on the numerical error of the Raman tensors, in PBEsol, stayed over a quarter of their largest entry on the meshes that were tried. That happens where the bands are light and the gap is narrow, and here the gap on the k-mesh is about 0.3 eV. So the lines' areas, the permittivity and any longitudinal frequency are unsettled, and nothing that rests on them counts as a value.", "This crystal's measured lines, matched by symmetry and order, are from Wulferding et al. (arXiv:1311.6538; at 295 K).", "By the unsettled areas, the line of largest area, at 293 cm⁻¹ and of symmetry Ag, has an efficiency of 989 × 10⁻⁹ per cm and steradian, and 22% of the area of all the lines. Together, they have 4569 × 10⁻⁹ per cm and steradian.", "The line at 536 cm⁻¹ is 96% as strong as the strongest, so a small error could make them change places.", "In the vibration at 293 cm⁻¹, with the largest move of an atom taken as 0.1 Å, the first-order changes of length include −0.01 to +0.05 Å for Ti–O (1.95 to 2.14 Å long, and changing most at 1.95).", "For the three strongest lines by the unsettled areas, the sites with at least 15% of the kinetic energy are: O2 (56%), P (28%) and O1 (16%) in the Ag line at 293 cm⁻¹; O2 (35%), O1 (32%) and P (32%) in the Ag line at 536 cm⁻¹; O1 (69%) and O2 (30%) in the Ag line at 448 cm⁻¹. An element's sites are numbered in the structure's order.", "The Raman tensors hadn't settled with the k-points and the real-space grids. The DFT code bounds their error by 29% of the largest entry, and a strength goes as their square.", "With a least direct gap of only 0.38 eV in PBEsol, the Raman strengths are rough, and in our test a gap of 1.2 eV gave ZnO the wrong strongest line. They grow fast as a gap narrows, so any error in the gap shows in them, and a laser of 2.33 eV that is near the real gap, or above it, gives other strengths, by resonance.", "A separate calculation of its harmonic spectrum, by frozen waves, found no imaginary mode at its own wavevectors."]}, "run_times": {"this_property": ["r²SCAN+U finite-difference Γ-point phonons with their ground state (24 atoms, 60 k-points, spin-polarised): 14 min on 16 vCPUs (AMD EPYC).", "PBEsol single point (24 atoms, 36 k-points, spin-polarised): 9 s on 4 vCPUs (AMD EPYC).", "PBEsol DFPT Raman tensors and χ⁽²⁾ with their ground state, 2 runs (24 atoms, 192-point k-mesh for the field's response in a reduced basis, spin-polarised): 37 min (140 k-points) and 37 min (60 k-points) on 16 vCPUs (AMD EPYC).", "PBEsol single point (24 atoms, 36 k-points, spin-polarised): 21 s on 4 vCPUs (AMD EPYC).", "PBEsol single point (24 atoms, 144 k-points, spin-polarised): 22 s on 16 vCPUs (AMD EPYC).", "PBEsol single point with band energies, 2 runs (24 atoms, 144 k-points, spin-polarised): 29 s (bands at 32 k-points) and 49 s (bands at 162 k-points) on 16 vCPUs (AMD EPYC).", "Together these used 24 vCPU-hours."]}}